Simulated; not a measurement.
{"step": "CHCCHCC* → CHCC* + CHC*", "covered_by": "Al*, 16 in the cell, or 15.6 a nm²", "face": "IrAl(110)", "about": "Part of a network of reactions for the thermal atomic layer deposition of IrAl on itself. The slab was cut from the crystal at rev-vdW-DF2's lattice (a = 3.006 Å), and is 6.5 Å thick, with its lowest 50% of atoms held and Al and Ir outermost. In rev-vdW-DF2 it had the lowest surface energy, by only 1 to 3%, of 8 endings of 5 low-index faces that aren't polar, each in its smallest cell, at chemical potentials midway between those of the film's equilibria with its two neighbouring solids. In rev-vdW-DF2's tests of this slab with Cl, CO and an adatom, a finer k-mesh than the energies' moved an energy of adsorption by up to 0.04 eV (2.2%), a wider cell (where the site was the same) by 0.02 eV (1.0%), and more held layers by 0.08 eV (4.1%), where the percentages are of those energies' mean size.", "method": "Plane-wave PAW DFT in our DFT code. rev-vdW-DF2 made the structures and vibrations, from starts that learned potentials proposed, and r²SCAN+rVV10, optB88-vdW and RPBE are single points on those structures. optB88-vdW is close kin to rev-vdW-DF2, so their agreement shows little. RPBE has no dispersion, so it binds large fragments too weakly, to the slab and to each other. A star marks what is adsorbed. Energies are electronic, with no zero-point energy unless they say so. PET-MAD ran with D3 dispersion. The slab is Al32Ir32, with its lowest 32 atoms held, in a cell of 1.02 nm² by 27.5 Å, with a dipole correction. Its k-mesh is 2×2 shifted for structures and 3×3 for energies, which are extrapolated from a Gaussian smearing of 0.2 eV. Each energy had a search for lower electronic states. rev-vdW-DF2's also tested for a magnet, and the other methods have spin only where it found one. In a bond or a structure the slab's atoms are marked (s) and the layer's (l), and z is from the slab's highest atom under the layer alone. Atoms count as bonded within 1.22 times the sum of their covalent radii plus 0.1 Å, and hollows of different stacking aren't told apart. Wavenumbers are with the slab held still, so by the reduced mass the stretch of a bond to one of its atoms is too low, by up to about half where that atom is much the lighter. The layer is held still too, so the stretch of a heavy atom's bond to one of its light atoms can be several times too low. The layer serves as the surface. Its atoms stay near their places in the lowest arrangement found in which all touch the slab, and none of the slab's moves by over about 1.8 Å. Each energy is taken against that layer alone. Whatever the equation names is added to the whole layer. Whether such a layer would form, or last at a process's temperature, isn't tested here. Each reactant and product is at its lowest found, in a cell of its own with the whole layer.", "the_layer_alone_in_rev-vdW-DF2": {"copies_by_their_bonds": {"Al to 1 Al and 2 Ir": 8, "Al to 2 Al and 1 Ir": 8}, "contacts_of_bonding_length_between_copies": {"Al–Al": 48}}, "search": "The learned potential PET-MAD began 18 scans and 40 guesses with the bonds half made, and refined the lowest. DFT tried 2 of its lowest paths, and a lower one may exist. Moves between sites are taken to be faster than the step.", "known_errors": ["Against 15 barriers of small molecules on Ru, Rh, Ir and NiAl, derived from measurements (three are those of functionals that match molecular beams, one of them RPBE), the mean absolute error was 0.41 eV (46% of the mean size) in rev-vdW-DF2, 0.50 (55%) in r²SCAN+rVV10, 0.35 (39%) in optB88-vdW and 0.16 (18%) in RPBE. On average rev-vdW-DF2 put the 7 from the gas 0.56 eV (77%) too low, the 5 splittings on the surface 0.29 eV (31%) too low and the 3 recombinations 0.28 eV (22%) too high. In rev-vdW-DF2, 29 differences between them of over 0.2 eV (0.87 on average) were 58% off, and 86% had the right sign. So rev-vdW-DF2 missed our pass mark (0.2 eV and 25%, with differences under 50% off and 85% right in sign). RPBE met it. Trends between faces are barely tested. No measured case had a halogen, a precursor or a large ligand, or was on Mo or a silicide.", "That check is of clean faces. Among spectators only two values were checked, water's binding among O on Ru and CO's barrier to burning among O on Rh (with 0.44 of a layer, against the measured 0.5), and the mean absolute error was 0.18 eV (20% of the mean size) in rev-vdW-DF2, 0.33 (37%) in r²SCAN+rVV10, 0.18 (21%) in optB88-vdW and 0.27 (30%) in RPBE. These are too few for a pass.", "A lower arrangement may exist. A fragment that is no step's reactant has seldom had such a start.", "Of 161 random states and tops on covered faces, a search twice as long from another seed found one lower by over 0.1 eV for 29 (18%), by 1.12 eV at most, and only a higher one for 25. It found one for 1 of the 2 that had none.", "In 14 random cases with no spin in the narrower cells, VASP's r²SCAN+rVV10 gave the saddles' heights over their two ends within 0.008 eV of this program's on average (1.0% of their mean size), and 0.04 eV at worst."], "outcome": "The top is a saddle that was converged on DFT's forces, with a negative curvature along its mode. DFT relaxations from its two sides gave the structures before and after it. Those could stop at 0.05 eV/Å, so either may be a shelf and no true minimum.", "top_above_the_reactants_eV": {"covered": {"rev-vdW-DF2": 1.67, "r²SCAN+rVV10": 1.84, "optB88-vdW": 1.64, "RPBE": 1.58, "range": "0.26 eV, 15% of their mean size (0.20 eV without RPBE)"}, "clean": {"rev-vdW-DF2": 2.19, "r²SCAN+rVV10": 2.28, "optB88-vdW": 2.13, "RPBE": 2.31}}, "top_above_the_products_eV": {"covered": {"rev-vdW-DF2": 0.61, "r²SCAN+rVV10": 0.63, "optB88-vdW": 0.66, "RPBE": 0.71, "range": "0.10 eV, 15% of their mean size (0.05 eV without RPBE)"}, "clean": {"rev-vdW-DF2": 1.13, "r²SCAN+rVV10": 1.22, "optB88-vdW": 1.12, "RPBE": 1.13}}, "reaction_energy_eV": {"covered": {"rev-vdW-DF2": 1.06, "r²SCAN+rVV10": 1.22, "optB88-vdW": 0.98, "RPBE": 0.88, "range": "0.34 eV, 33% of their mean size (0.24 eV without RPBE)", "signs": "agree"}, "clean": {"rev-vdW-DF2": 1.07, "r²SCAN+rVV10": 1.06, "optB88-vdW": 1.01, "RPBE": 1.17}}, "rise_of_the_top_from_the_clean_face_eV": {"rev-vdW-DF2": -0.25, "r²SCAN+rVV10": -0.12, "optB88-vdW": -0.59, "RPBE": -0.33, "range": "0.47 eV, 146% of their mean size (0.47 eV without RPBE)", "signs": "agree"}, "rates": {"about": "By transition-state theory, at kT/h over the highest in free energy of the top and the two sides, with no tunnelling, diffusion or count of equivalent paths. Where two fragments meet, a constant is per site, and is to be multiplied by both coverages. The adsorbate's atoms vibrate harmonically on a rigid slab, with imaginary modes and those under 50 cm⁻¹ raised to that, which understates the entropy of what is loosely bound. They leave out the layer's own vibrations and the entropy of its arrangements.", "°C": [200, 300, 400], "forward": {"rev-vdW-DF2_zero_point_change_to_the_top_eV": -0.08, "rev-vdW-DF2_prefactor_over_the_top_at_300_°C_per_s": "1.6e+13", "log10_rate_constant_per_s": {"rev-vdW-DF2": [-3.8, -0.7, 1.4], "r²SCAN+rVV10": [-5.7, -2.3, 0.1], "optB88-vdW": [-3.5, -0.5, 1.6], "RPBE": [-2.9, 0.0, 2.0], "range": [2.8, 2.3, 1.9], "range_without_RPBE": [2.2, 1.8, 1.5]}}, "backward": {"rev-vdW-DF2_zero_point_change_to_the_top_eV": -0.02, "rev-vdW-DF2_prefactor_over_the_top_at_300_°C_per_s": "4.1e+12", "log10_rate_constant_per_s": {"rev-vdW-DF2": [6.3, 7.4, 8.2], "r²SCAN+rVV10": [6.1, 7.3, 8.1], "optB88-vdW": [5.8, 7.0, 7.8], "RPBE": [5.3, 6.6, 7.5], "range": [1.0, 0.8, 0.7], "range_without_RPBE": [0.5, 0.4, 0.4]}}}, "in_rev-vdW-DF2": {"apart": {"CHCCHCC*": "C to 4 Al; C to 1 Al; C to 3 Al (×2)", "CHC*": "C to 3 Al (×2)", "CHCC*": "C to 3 Al; C to 1 Al (×2)"}, "along_the_path": {"before": {"eV_against_the_top_on_the_structures_mesh": -1.18, "parting_C3–C5_Å": 1.44, "bonded": "C to 3 Al; C to 2 Al (×2)"}, "top": {"eV_against_the_top_on_the_structures_mesh": 0.0, "parting_C3–C5_Å": 2.07, "bonded": "C to 3 Al (×3); C to 1 Al (×2)"}, "after": {"eV_against_the_top_on_the_structures_mesh": -1.23, "parting_C3–C5_Å": 3.33, "bonded": "C to 3 Al (×2); C to 1 Al (×2); C to 5 Al"}}, "at_the_top": {"bonds_to_the_slab_Å": {"C1–Al(l)": [2.04, 2.1, 2.14], "C2–Al(l)": [2.55], "C3–Al(l)": [2.02], "C5–Al(l)": [1.92, 2.07, 2.22], "C6–Al(l)": [2.02, 2.1, 2.12]}, "own_bonds_Å": {"C1–C2": 1.3, "C2–C3": 1.34, "C3–H4": 1.09, "C5–C6": 1.47, "C6–H7": 1.1}, "bader_charge_e": "not given, as its basins were doubtful", "work_function_eV": {"the_layer_alone": 4.38, "with_it": 4.06}, "wavenumbers_cm-1": "391i 212 226 309 321 352 383 436 439 475 530 562 675 698 962 1023 1078 1141 1684 2926 3090", "structure_Å": "C1 0.00 0.00 3.61; C2 -1.03 0.12 4.40; C3 -2.32 0.14 4.78; H4 -2.70 -0.13 5.77; C5 -3.56 -0.77 3.38; C6 -4.85 -0.10 3.58; H7 -5.31 -0.10 4.59; Al(l) -0.84 0.86 1.97; Al(l) 0.02 -1.72 2.42; Al(l) 1.78 0.78 2.72; Al(l) -3.25 1.28 3.39; Al(l) -2.53 -1.74 2.08; Al(l) -5.27 -1.79 2.41; Al(l) -5.80 0.81 2.05"}}, "notes_on_the_results": {"doubts": ["CHCCHCC* moves an atom of the slab or the layer by 1.33 Å, so it doesn't simply lie on the face as that was cut.", "CHCC* moves an atom of the slab or the layer by 1.06 Å, so it doesn't simply lie on the face as that was cut.", "The top moves an atom of the slab or the layer by 1.09 Å, so it doesn't simply lie on the face as that was cut."]}, "run_times": ["a search for a fragment's layers with the learned potential PET-MAD (84 atoms): 885 s on 16 vCPUs (AMD EPYC).", "anneals by molecular dynamics, and relaxations with a learned potential, and not DFT (80 atoms): 128 s on one shared H100.", "relaxations with a learned potential, and not DFT (80 atoms): 1 s on one shared H100.", "rev-vdW-DF2 relaxation of a slab in our DFT code, 4 runs (80 atoms): 44 to 69 s each on 16 vCPUs (AMD EPYC).", "rev-vdW-DF2 single point on a slab in our DFT code, with a search for lower electronic states, 4 runs (80 to 87 atoms): 26 to 405 s each on 16 vCPUs (AMD EPYC, Intel Xeon).", "a search for a fragment's poses with the learned potential PET-MAD (87 atoms): 513 s on 16 vCPUs (Intel Xeon).", "a search for a step's saddles with the learned potential PET-MAD (87 atoms): 1,749 s on 16 vCPUs (AMD EPYC).", "rev-vdW-DF2 search for a saddle and its ends in our DFT code, with the learned potential PET-MAD choosing the steps (87 atoms): 1,023 s on 16 vCPUs (Intel Xeon).", "r²SCAN+rVV10 single point on a slab in our DFT code, with a search for lower electronic states, 2 runs (80 to 87 atoms): 89 to 124 s each on 16 vCPUs (AMD EPYC).", "optB88-vdW single point on a slab in our DFT code, with a search for lower electronic states, 2 runs (80 to 87 atoms): 41 to 59 s each on 16 vCPUs (AMD EPYC, Intel Xeon).", "RPBE single point on a slab in our DFT code, with a search for lower electronic states, 2 runs (80 to 87 atoms): 32 to 51 s each on 16 vCPUs (AMD EPYC, Intel Xeon).", "rev-vdW-DF2 force constants of an adsorbate by finite differences in our DFT code, 2 runs (87 atoms): 313 to 666 s each on 16 vCPUs (AMD EPYC, Intel Xeon)."]}